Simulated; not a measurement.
{"formula": "SrCoO3", "space_group": "P6_3/mmc", "property": "band gap", "method": {"name": "HSE06, without phonons or spin–orbit coupling", "program": "dft", "known_error": "In our tests on 44 magnetic insulators of 3d metals, HSE06 missed the measured gap, mostly an edge of absorption, by 0.7 eV on average, and was usually too wide."}, "notes": ["The least direct gap is taken within one spin.", "Excitations within a partly filled d shell can absorb light far below this gap.", "The remaining notes are on the crystal's structure and ground state.", "r²SCAN+U can choose the wrong magnetic order, or give one to a crystal that really has none."], "caution": "The crystal's structure or ground state is in some doubt; see the notes after the results.", "values": {"band_gap_eV": 2.6, "gap_type": "indirect, but nearly direct", "valence_top_at": "M", "conduction_bottom_at": "Γ", "least_direct_gap_eV": 2.61, "least_direct_gap_at": "Γ", "sizes_of_the_largest_moments_within_atomic_spheres_μB": {"Co": 0.97}}, "measured": ["Measured on SrCoO3 (cubic perovskite, Pm-3m): ordered moment 2.5 μB (single crystal, for Co, high-pressure synthesis).", "Measured on SrCoO3 (cubic perovskite, Pm-3m): ordered moment 2.1 μB (polycrystal, for Co, electrochemical synthesis)."], "structure": {"cell": {"a": 5.402, "c": 4.71}, "sites": [["Sr", "2c", "1/3", "2/3", 0.25], ["Co", "2a", 0, 0, 0], ["O", "6h", 0.8451, 0.6902, 0.25]], "relaxed_in": "r²SCAN+U (U = 2.3 eV on Co)", "starting_structure": "a guess, made by putting other elements into another crystal's structure, and relaxing or resizing it with learned potentials"}, "ground_state": {"method": "r²SCAN+U", "program": "dft", "energy_above_hull_meV_per_atom": 18, "band_gap_eV": 1.31, "magnetic_order": "ferromagnetic", "kind_of_order_is_decided_in_this_method": false}, "notes_on_the_results": {"notes": ["Both edges belong to the minority spin.", "The remaining notes are on the crystal's structure and ground state.", "Another structure of this formula, one built by analogy with a form of BaSr₃Co₄O₁₂, in space group Pnma, lies 15 meV per atom below the crystal.", "The magnetic order is undecided, since the lowest states are too close to rank with confidence.", "The gap depends on the order: in r²SCAN+U and on the same k-points, another state, with opposed spins and no net moment, has a gap that is 0.09 eV wider."]}, "run_times": {"this_property": ["HSE06 single point with band energies (10 atoms, 64 k-points, bands at 4 k-points, spin-polarised): 41 s on 16 vCPUs (AMD EPYC)."]}}